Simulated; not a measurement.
{"formula": "MnGeTeO6", "space_group": "P-31c", "property": "band gap and magnetic moments under pressure", "method": {"name": "r²SCAN+U (U = 1.7 eV on Mn), from cells of slightly less and more volume with the shape and atoms relaxed, at 0 K", "program": "dft", "known_error": "In our tests of r²SCAN on nine mostly stiff crystals without moments, the gap's dE/d ln V was on average 1.0 eV from the measured one and its dE/dP 7 meV per GPa, though a soft crystal's error per GPa can be many times that, and those tests say nothing of a magnet's slopes."}, "notes": ["The slopes leave out spin–orbit coupling, which can change them.", "The remaining notes are on the crystal's structure and ground state.", "In our tests on oxides of divalent Mn or Ni, the gap in r²SCAN with a U was mostly too narrow, by up to 1.8 eV.", "r²SCAN+U can choose the wrong magnetic order, or give one to a crystal that really has none."], "caution": "The crystal's structure or ground state is in some doubt; see the notes after the results.", "values": {"gap_slope_with_pressure_meV_per_GPa": -22.0, "gap_slope_with_log_volume_eV": 2.81, "least_direct_gap_slope_with_log_volume_eV": 2.81, "log_moment_slope_with_log_volume": 0.04, "hydrostatic_bulk_modulus_GPa": 127}, "structure": {"cell": {"a": 5.012, "c": 9.389}, "sites": [["Mn", "2b", 0, 0, 0], ["Ge", "2c", "1/3", "2/3", 0.25], ["Te", "2d", "2/3", "1/3", 0.25], ["O", "12i", 0.0046, 0.3655, 0.1383]], "relaxed_in": "r²SCAN+U (U = 1.7 eV on Mn)", "starting_structure": "a calculated one from the Alexandria database"}, "ground_state": {"method": "r²SCAN+U", "program": "dft", "energy_above_hull_meV_per_atom": 0, "band_gap_eV": 2.36, "band_gap_with_spin_orbit_eV": 2.36, "magnetic_order": "antiferromagnetic"}, "notes_on_the_results": {"notes": ["With 2% less and more volume (steps of 0.02 in ln V), and the shape and atoms relaxed, in the same magnetic order, the pressure changes by +2.68 and −2.42 GPa, which is a bulk modulus of 127 GPa. Each 1% of volume changes a by 0.18% and c by 0.64%.", "The r²SCAN+U gap changes by −57 meV when squeezed and by +55 meV when stretched, so dE/d ln V is 2.81 eV and dE/dP is −22.0 meV per GPa.", "The gap stays direct, so the least direct gap has nearly the same slope.", "The integral of the spin density's size, which is 0.55 μB per atom, changes by −0.09% when squeezed and by +0.09% when stretched, so d ln m/d ln V is 0.04.", "The remaining notes are on the crystal's structure and ground state.", "In rougher runs, whose k-points may differ, another magnetic order lies only 1.4 meV per Mn above the one that is given, and has a gap in r²SCAN+U that is about 0.4 eV narrower."]}, "run_times": {"this_property": ["r²SCAN+U relaxation in a fixed cell, 5 runs (18 atoms, 256 k-points, spin-polarised): from 10 s (2 steps) to 40 s (3 steps) on 16 vCPUs, summing to 1.9 min.", "r²SCAN+U single point with band energies, 3 runs (18 atoms, 256 k-points, spin-polarised): from 11 s (bands at 30 k-points) to 28 s (bands at 38 k-points) on 16 vCPUs, summing to 54 s.", "Together these used 44 vCPU-minutes."]}}